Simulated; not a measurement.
{"formula": "Hf5Co6Zn", "space_group": "Immm", "property": "magnetocrystalline anisotropy and orbital moments", "method": {"name": "r²SCAN with spin–orbit coupling, in the projected form, by second variation, summed by tetrahedra, without the spins' canting", "program": "dft", "known_error": "On 20 ferromagnetic metals in our tests, given their measured structures and orders, it had the measured easy direction for 16 and the anisotropy constant within a factor of two for 10, but another order can reverse its sign. r²SCAN has no unique form for spins that can tilt. On 60 random magnets with small cells, in the DFT code but with smearing, older PAW data and coarser k-meshes, the spin–orbit part in its multicollinear form, which we trust less, differed from the projected form's by a median of 21%, and had the other sign for 6."}, "notes": ["With so heavy an element, second variation can be a third off a self-consistent result.", "The anisotropy is for 0 K, and includes the dipolar energy. We haven't tested the orbital moments against measurements.", "An element's sites are numbered as they come in the structure.", "The remaining notes are on the crystal's structure and ground state.", "r²SCAN puts the magnetic metals Cr, Fe and Co too low in energy beside many of their compounds, so one that has been made can seem unstable, most of all where that element is among its competing phases.", "r²SCAN can give a metal moments that are too large, or that the real one lacks, and can choose the wrong order."], "caution": "Some of these results are doubtful; see the notes after them.", "values": {"anisotropy_constant_MJ_per_m3": 0.17, "anisotropy_energy_meV_per_magnetic_atom": 0.032, "easy_axis": "c", "hard_axis": "b", "direction_is_clear_of_the_k_point_error": false, "spin_magnetisation_T": 0.27, "orbital_moments_μB": {"spins along c": {"Hf1": -0.003, "Hf2": -0.011, "Hf3": -0.019, "Co1": 0.043, "Co2": 0.057}, "spins along a": {"Hf1": -0.008, "Hf2": -0.01, "Hf3": -0.022, "Co1": 0.054, "Co2": 0.051}}}, "structure": {"cell": {"a": 4.393, "b": 6.254, "c": 13.207}, "sites": [["Hf", "2a", 0, 0, 0], ["Hf", "4i", 0, 0, 0.3439], ["Hf", "4j", 0.5, 0, 0.1696], ["Co", "4h", 0, 0.2618, 0.5], ["Co", "8l", 0, 0.2454, 0.1692], ["Zn", "2d", 0.5, 0, 0.5]], "relaxed_in": "r²SCAN", "starting_structure": "a calculated one from the Alexandria database"}, "ground_state": {"method": "r²SCAN", "program": "dft", "energy_above_hull_meV_per_atom": 10, "magnetic_order": "ferromagnetic"}, "notes_on_the_results": {"notes": ["Spin–orbit coupling is added to the collinear state by second variation. In r²SCAN the spin moments within atomic spheres are Hf1 −0.20, Hf2 −0.21, Hf3 −0.22, Co1 1.14, Co2 1.23, Zn −0.05 μB.", "The easiest direction comes out as c. Spins along a cost 0.0319 meV per magnetic atom more, and along b, the hardest, 0.0607. The barrier between the first two is K = 0.169 MJ/m³, to within about 0.145 from the k-points and how they are summed. K is too near its error, so which direction is easier isn't settled.", "In meV per magnetic atom, the energy along a less that along c is made of +0.045 from spin–orbit coupling in second variation with smearing, −0.013 from removing the smearing and +0.000 from the dipolar fields between the atoms (without a sample's shape). Half the change in each element's spin–orbit energy is Hf +0.059, Co −0.003, Zn −0.005. That splits what two elements cause together equally between them, and would add up to the first part if second order were exact.", "Orbital moments are means over a site's atoms, projected on orthogonalised (Löwdin) atomic orbitals, in second variation, and positive where parallel to the atom's spin.", "The anisotropy field 2|K|/M would be 1.59 T and the hardness 1.72, but no field, magnetic hardness or energy product is given as a value, since K's sign isn't settled.", "The dipolar part is summed over the spin density of the run without spin–orbit coupling. It leaves out each atom's field on itself, taking an atom to be all the points that lie nearest to it.", "In its projected form, r²SCAN sees the spin density only along the direction that is being tested, so a tilt of the spins away from that direction has no exchange field. Symmetry lets the spins cant when they lie along some of these directions. The projected form leaves out the energy of that canting, which can exceed the whole anisotropy, and reverse its sign.", "The finest k-mesh has 6,561 points. The directions' energies are summed on it by tetrahedra, which have no smearing but converge more slowly with the k-mesh. The density, the spin and orbital moments and the elements' shares have a Gaussian smearing of 0.1 eV. The PAW data and the cutoff, of 561 eV, are the defaults of the DFT code."]}, "run_times": {"this_property": ["r²SCAN single point (12 atoms, 243 k-points, spin-polarised): 32 s on 8 vCPUs (Intel Xeon).", "NumPy and SciPy, dipolar sum over the spin density: 5 s on 8 vCPUs (Intel Xeon).", "r²SCAN single point with force-theorem magnetic anisotropy, continued from the converged state, 2 runs (12 atoms, 243 k-points, spin-polarised): 5.8 min (1,944-point k-mesh for the non-self-consistent bands) and 14 min (6,561-point k-mesh for the non-self-consistent bands) on 8 vCPUs (Intel Xeon).", "Together these used 2.7 vCPU-hours."]}}